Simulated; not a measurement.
{"film": "amorphous InGaZnO₄ of low density (5.53 g/cm³)", "defect": "an oxygen vacancy", "series": "Oxygen vacancies in amorphous InGaZnO₄ of low density (5.53 g/cm³), from site to site", "method": "Plane-wave PAW DFT in our DFT code, at the one k-point (¼, ¼, ¼) and at the film's own fixed lattice. r²SCAN found the structures, with the middle of a smooth cutoff at 330 eV in the searches and then at 540 eV. HSE06, DD-PBE0 and HISS are single points at those structures, at 510 eV. DD-PBE0 has 1/ε∞ = 0.292 of exact exchange, by the film's calculated ε∞, and HISS is a double range-separated hybrid. An even number of electrons was relaxed without spin, and then tested for a lower magnetic state in r²SCAN, but in the hybrids only at saddles with a narrow gap. \"HSE06, relaxed\" is no single point, but has each structure converged again in HSE06. At each charge DFT relaxed starting structures about the site, and for a full shell that stayed there a learned potential proposed more. The lowest form at the site was taken, which needn't be the lowest in the cell. Where hops were searched, it then settled, step by step, into any lower minimum that it reaches with its electrons kept, either over less than 0.2 eV or, if that minimum is no hop away, by a way no higher than its lowest hop. Values are for the settled form unless they say otherwise. A vacancy lies at that O site of the perfect film which is left over when all O are matched to those by the least movement, so it can move while trapped electrons stay on some of the same metals. An ionised one often settles at another site, and its main level then includes that move. Annealing, which wasn't done, would let an ionised one find lower sites and the glass close up further about it, and so raise its levels. A formation energy has the Fermi level at the conduction edge, counts O from ½O₂ and H from ½H₂ at rest, and has Kumagai and Oba's correction for a charge's images. A level (q/q′) is the Fermi level at which those charges tie. Levels are counted from the same method's conduction edge in the perfect cell, with its atoms at rest, so a negative one is in the gap and a positive one in the band. That edge is at Γ, from a 2×2×2 mesh. Electrons that spread over more than a quarter of the atoms are the band's, and give no value. Atoms' shares and charges, lengths and harmonic wavenumbers are r²SCAN's. A free energy adds the ideal gas and three modes for each atom that comes or goes, and no other change in the film's vibrations or edges. To see whether the glass itself had relaxed, each full shell's form was undone, with any missing O put back in the best of up to 25 holes. A form one hop away wasn't, and may include such a gain. It's the end of one of the lowest few hops, and others may end lower. In, Ga and Zn count as bonded to O within 2.65, 2.35 and 2.5 Å, and to H within 2.45, 2.2 and 2.25. A bond to O is broken or made if it passes that by 0.15 Å on both sides. Coordinates are in Å from the O, the vacant site, the H or the middle of two H.", "film's_making": "The film is modelled by 8 cubic, periodic and stoichiometric cells of 168 atoms, with no surface and no hydrogen of their own. A learned potential cooled each from a melt, at 10 K/ps from 1,900 to 700 K, in a swollen box that it then released, which left it less dense, with wider voids. r²SCAN relaxed the cells to zero pressure, though a cube keeps a shear stress of about 1 GPa, and aged them: it put a vacancy (neutral, and +2) or a proton at each O, or a hydride beside each metal atom, relaxed, undid that and relaxed again, and kept any form that was over 0.04 eV lower with no O–O or metal–metal bond. A wider search can still find lower ones. A sputtered or ALD film isn't made so, and its structure may differ.", "known_errors": "At 34 sites r²SCAN's search was repeated with twice the effort and another seed. Of their 60 forms, 49 kept their energy within 0.05 eV. Seven came out lower, by up to 0.4 eV (about 30% of r²SCAN's gap), and four higher, by up to 0.75. Forms in five compositions were relaxed again in cells eight times as large, in r²SCAN at the lower cutoff and with no new search. Some bare vacancies then gave their electrons to the band, and fell by 0.4 to 1.5 eV (30% of r²SCAN's gap or more), so the small cell can hold forms that a film wouldn't. They were all three neutral ones whose filled level lay within 0.3 eV of the conduction edge, three of 13 from there to 0.7, and seven of nine at +1 within 0.6, but none of 13 deeper forms. With electrons kept at the defect, 39 levels moved by 0.05 eV (root mean square; 4% of that gap), and 81 formation energies by 0.06, but 20 others, in which more than five atoms move over 0.5 Å, by 0.18 (15%). At the same structures, 16 r²SCAN levels differed in VASP by 0.04 eV, and 40 formation energies by 0.07 (root mean squares; 3 and 5% of the gap). From each method's conduction edge, 29 levels lay on average 0.57 eV higher in r²SCAN than in the RPA with G₀W₀'s edge, and 0.40 higher in HSE06 (19 and 14% of G₀W₀'s gap). DD-PBE0's and HISS's differed from the RPA's by 2 and 5% of it (root mean squares), though their gaps are 17% wider. Where the ionised vacancy barely stays at its site, how far it settles depends on the search. ", "lab_check": "We found no measured thermodynamic level or formation energy of this defect in an amorphous film, so those and their trends with composition are unchecked. In crystalline ZnO, each method makes the vacancy deep, with no stable +1 charge, as is observed. Its filled level's depth there was 32% (1.0 eV) less than its absorption peak's energy in HSE06, which misses our bar of 0.8 eV, and 9 to 11% less in DD-PBE0 and HISS. With no bar set, 53 neutral vacancies' filled levels in amorphous InGaZnO₄ were compared with the mean optical depths of states in two sorts of transistor, which were put down to vacancies only by comparison with DFT. On average HSE06's were 17 and 31% too shallow, DD-PBE0's 36 and 13% too deep, and HISS's within 15%. HSE06's gap of amorphous InGaZnO₄ is 21% under measured ones, and DD-PBE0's and HISS's are 8 to 9% over.", "cell": {"atoms": "In24 Ga24 Zn24 O96", "side_Å": 13.13, "film's_density_g/cm³": 5.53}, "site": "cell 3, site 93 (In3), an O that was chosen at random, apart from its cell's others, but its defect then led to a lower form of the cell, in which it needn't be a typical one", "that_O_in_the_perfect_film": {"its_metals_(and_how_many_O_each_has)": "In at 2.05 Å (5 O), In at 2.15 Å (6 O), In at 2.19 Å (6 O)", "Bader_charge_e": -1.26, "electron's_potential_energy_over_the_mean_at_O_eV": 0.73, "atoms_within_3.5_Å_xyz": "O 0.00 0.00 0.00; In -1.62 -0.55 -1.14; In 1.63 1.36 -0.36; In -0.86 1.65 1.16; O -2.68 0.83 0.18; O -0.03 2.79 -0.65; O 1.24 2.05 1.68; O 1.69 -2.26 -1.43; O 2.14 0.81 -2.34; O -1.19 0.81 2.99; O 3.32 -0.18 -0.05; O -0.56 -0.95 -3.14"}, "cell's_gap_eV": {"r²SCAN": 1.56, "HSE06": 2.7, "DD-PBE0": 3.81, "HISS": 3.63, "HSE06, relaxed": 2.74}, "calculated_static_permittivity_in_the_correction": 11.0, "charges": [{"charge": "+2", "starting_structures": "27, of which 3 went to another place or bonding", "film's_change": {"furthest_move": "Zn by 1.42 Å", "move_over_0.5_Å": "7 Zn, 1 Ga, 1 O and 1 In", "bonds_broken": "1 In–O, 1 Ga–O and 6 Zn–O", "bonds_made": "1 In–O, 2 Ga–O and 9 Zn–O"}, "atoms_within_3.5_Å_xyz": "In -0.91 1.75 1.27; In 1.79 1.55 -0.32; O -2.40 0.68 0.09; O -0.12 2.51 -0.67; O 1.22 2.02 1.67; O 1.53 -2.13 -1.30; In -2.29 -0.49 -1.85; O 3.26 -0.10 -0.06; O 2.16 0.99 -2.29; O 1.98 -2.21 1.58; O -0.69 -0.73 -3.29; O -1.18 0.92 3.12; Ga 2.89 -1.96 0.00", "formation_energy_eV": {"r²SCAN": 3.0, "HSE06": 3.47, "DD-PBE0": 4.55, "HISS": 4.87, "HSE06, relaxed": 3.51}, "of_which_the_images'_correction_in_r²SCAN_eV": 0.48}, {"charge": "+1", "starting_structures": "2, of which 1 gave electrons to the conduction band", "trapped_electrons": {"of_the_highest_filled_level": "In with 4 O has 30% (and gains 0.43 e)"}, "film's_change": {"furthest_move": "In by 0.72 Å", "move_over_0.5_Å": "1 In", "bonds_broken": "1 In–O", "bonds_made": "1 In–O and 1 Zn–O"}, "trapped_electrons'_Kohn–Sham_level_eV": {"r²SCAN": -0.63, "HSE06": -1.09, "DD-PBE0": -2.01, "HISS": -1.53, "HSE06, relaxed": -1.21}, "formation_energy_eV": {"r²SCAN": 3.54, "HSE06": 3.66, "DD-PBE0": 4.22, "HISS": 4.49, "HSE06, relaxed": 3.69}, "of_which_the_images'_correction_in_r²SCAN_eV": 0.16}, {"charge": "0", "starting_structures": "28", "trapped_electrons": {"of_the_highest_filled_level": "In with 4 O has 33% (and gains 0.86 e), In with 5 O has 4% (and gains 0.13 e)", "closest_of_those_metals": "In–In at 3.94 Å, against 3.85 in the perfect film"}, "film's_change": {"furthest_move": "In by 0.71 Å", "move_over_0.5_Å": "1 In", "bonds_broken": "1 In–O"}, "atoms_within_3.5_Å_xyz": "In -1.32 -1.03 -0.69; In -0.89 1.74 1.19; In 1.71 1.48 -0.41; O -2.53 0.79 0.20; O -0.08 2.68 -0.66; O 1.24 2.00 1.62; O 1.65 -2.24 -1.43; O 2.12 0.81 -2.34; O 3.28 -0.16 -0.06; O -1.16 0.82 2.99; O -0.58 -0.99 -3.12", "trapped_electrons'_Kohn–Sham_level_eV": {"r²SCAN": -0.44, "HSE06": -0.89, "DD-PBE0": -1.78, "HISS": -1.24, "HSE06, relaxed": -1.1}, "formation_energy_eV": {"r²SCAN": 3.36, "HSE06": 3.21, "DD-PBE0": 3.31, "HISS": 3.7, "HSE06, relaxed": 3.18}, "a_lower_form_one_hop_away": {"hop": "the vacancy moves", "barrier_in_r²SCAN_eV": 1.59, "formation_energy_eV": {"r²SCAN": 3.18, "HSE06": 3.24, "DD-PBE0": 3.42, "HISS": 4.06}}}], "level_(+2/0)_from_the_conduction_edge_eV": {"r²SCAN": 0.18, "HSE06": -0.13, "DD-PBE0": -0.62, "HISS": -0.59, "HSE06, relaxed": -0.17}, "that_level_with_the_lower_forms_one_hop_away_eV": {"r²SCAN": 0.09, "HSE06": -0.11, "DD-PBE0": -0.56, "HISS": -0.41}, "stable_charge_at_the_conduction_edge,_before_any_hop": {"r²SCAN": "+2", "HSE06": "0", "DD-PBE0": "0", "HISS": "0", "HSE06, relaxed": "0"}, "those_methods_agree_on_it": false, "levels_with_every_charge_at_the_chosen_site_eV": {"(+2/+1)": {"r²SCAN": 0.54, "HSE06": 0.19, "DD-PBE0": -0.32, "HISS": -0.38, "HSE06, relaxed": 0.17}, "(+1/0)": {"r²SCAN": -0.18, "HSE06": -0.45, "DD-PBE0": -0.91, "HISS": -0.79, "HSE06, relaxed": -0.51}}, "correlation_energy_U_there,_the_second_electron's_level_less_the_first's_eV": {"r²SCAN": -0.72, "HSE06": -0.65, "DD-PBE0": -0.59, "HISS": -0.41, "HSE06, relaxed": -0.68}, "notes": ["Adding this defect and undoing it lowered the cell by 0.56 eV in r²SCAN, so the search began again from the lower cell, in which the chosen O may have moved, and all values are counted from that.", "At charge +2, the film doesn't go back once the defect is undone, but in r²SCAN stays 0.12 eV over where it began."], "note_on_the_runs": "A run of rough relaxations has up to four, with the time of all and the steps of the longest.", "run_times": ["rough r²SCAN relaxations of a search, in our DFT code, 95 runs (167 to 168 atoms): 47 to 832 s each on 8 vCPUs (AMD EPYC, Intel Xeon).", "relaxations with a learned potential, and not DFT, 6 runs (167 atoms): 3 to 11 s each on one shared H100.", "r²SCAN relaxation and single point, in our DFT code, 8 runs (167 to 168 atoms): 216 to 453 s each on 8 vCPUs (AMD EPYC).", "single points in HSE06, DD-PBE0, HISS, with the search for lower states, in our DFT code, 4 runs (167 to 168 atoms): 46 to 117 s each on one H200.", "HSE06 relaxation and single point, in our DFT code, 4 runs (167 to 168 atoms): 20 to 62 s each on one H200.", "the molecule O₂ in each method, in our DFT code (2 atoms): 229 s on 8 vCPUs (AMD EPYC).", "r²SCAN force constants by finite differences, in our DFT code (168 atoms): 207 s on 8 vCPUs (AMD EPYC).", "single points in r²SCAN, HSE06, DD-PBE0, HISS, with the search for lower states, in our DFT code (168 atoms): 123 s on one H200.", "single points in HSE06, with the search for lower states, in our DFT code (168 atoms): 43 s on one H200."]}